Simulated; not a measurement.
{"formula": "La2Pd3Ge", "space_group": "Fmmm", "property": "orbital make-up of the electronic states", "method": {"name": "r²SCAN, with Löwdin's projections of the states", "program": "our DFT code", "known_error": "In our tests on 61 crystals, our DFT code and VASP agreed within 0.05 eV on a centre and 1 point on a share nine times in ten, but another choice of orbitals often changes a share by 10 to 60% of itself, and typically moves a centre by 0.1 eV, or by 0.3 for an early metal's d and 0.7 for a metal's p."}, "notes": ["Our DFT code projects the states on free atoms' orbitals, made orthogonal by Löwdin's method, and our own script averages over energy, so counts and shares are approximate.", "A shell's centre is the mean energy of the middle 80% of its filled states, over all its element's atoms, and its marks are the means around their 10% and 90% points. Its count includes its share of the bonds, so a formally empty shell has one too.", "Energies are from the Fermi level, and states are counted down to −12 eV, or −17 for La 5d, Ge 4s and Ge 4p. A shell may have gaps between its marks, so its centre is a mean and needn't be a level. Weight in a distant band can pull a mark far out, and the centre too.", "Densities of states are of both spins, and are converged to about 5%, except beside narrow peaks and in dips. Those at the Fermi level are averaged over about 0.1 eV, so beside a steep edge they take in its tail.", "The rest of the states lies in shells that aren't named, such as most elements' outer s, or in no orbital, as between the atoms. Most metals' empty p shells aren't projected on, so their neighbours' counts and shares take in part of that weight.", "The d shell of La is wide enough to take in part of the neighbours' states, so its weight in the filled states and at the Fermi level can be too high.", "The f shell of La is empty in the free atom, so its count is mixed in from other states, and its weight in the filled states and at the Fermi level depends much on the projection."], "structure": {"cell": {"a": 7.984, "b": 8.84, "c": 15.519}, "sites": [["La", "8f", 0.25, 0.25, 0.25], ["La", "8g", 0.2487, 0, 0], ["Pd", "8i", 0, 0, 0.1738], ["Pd", "16m", 0, 0.2403, 0.4143], ["Ge", "8i", 0, 0, 0.3334]], "relaxed_in": "r²SCAN", "starting_structure": "a calculated one from the Alexandria database"}, "values": {"filled_shells": {"La 5d": {"electrons_per_atom": 1.9, "centre_eV": -2.32, "lower_mark_eV": -5.2, "upper_mark_eV": -0.3}, "La 4f": {"electrons_per_atom": 0.2, "centre_eV": -1.87, "lower_mark_eV": -3.9, "upper_mark_eV": -0.2}, "Pd 4d": {"electrons_per_atom": 9.3, "centre_eV": -3.02, "lower_mark_eV": -4.1, "upper_mark_eV": -1.7}, "Ge 4s": {"electrons_per_atom": 1.4, "centre_eV": -8.64, "lower_mark_eV": -9.1, "upper_mark_eV": -3.8}, "Ge 4p": {"electrons_per_atom": 2.8, "centre_eV": -2.48, "lower_mark_eV": -4.5, "upper_mark_eV": -0.2}}, "states_at_the_fermi_level_per_eV_per_atom": 0.7, "mean_states_per_eV_per_atom_in_ranges_from_the_fermi_level": {"−1.5 to 0 eV": 0.58, "−0.3 to 0 eV": 0.79, "0 to 0.3 eV": 0.56, "0 to 1.5 eV": 0.67}, "shares_at_the_fermi_level_percent": {"Ge 4p": 30, "La 5d": 28, "Pd 4d": 24, "La 4f": 5, "Ge 4s": 1, "the rest": 13}, "states_at_the_fermi_level_per_eV_per_atom_of_its_element": {"La 5d": 0.59, "La 4f": 0.098, "Pd 4d": 0.33, "Ge 4s": 0.029, "Ge 4p": 1.24}}, "ground_state": {"method": "r²SCAN", "program": "our DFT code", "energy_above_hull_meV_per_atom": 73, "magnetic_order": "none"}, "notes_on_the_results": {"notes": ["Within 1.5 eV of the Fermi level the density of states, per eV and atom and averaged over about 0.1 eV, is highest (0.91) at +1.45 eV. Within 1.5 eV of the Fermi level it is lowest (0.33) at −1.25 eV."]}, "run_times": {"this_property": ["Our DFT code, r²SCAN single point with density of states (12 atoms, 7×7×7 k-mesh, 12×12×12 k-mesh for the density of states): 1.8 min on 16 vCPUs (Intel Xeon)."]}}